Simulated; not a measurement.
{"formula": "RbK2Tl3I6", "space_group": "C2/m", "property": "band gap", "method": {"name": "HSE06, without phonons or spin–orbit coupling, but for the values that name the coupling", "program": "dft", "known_error": "In our tests on ten halides of Tl or Pb, HSE06 without spin–orbit coupling missed the measured gap by 0.3 eV on average, either way."}, "notes": ["The change that spin–orbit coupling makes to the gap is from HSE06 made self-consistent with it.", "In our tests on five halides of Tl or Pb, HSE06's gap with the coupling was 0.4 to 1.0 eV narrower than the measured one.", "Coordinates of k are in the reciprocal axes of the conventional cell."], "values": {"band_gap_eV": 3.77, "gap_type": "direct", "valence_top_at": "zone-boundary point k = (1, 0, −0.5)", "conduction_bottom_at": "zone-boundary point k = (1, 0, −0.5)", "least_direct_gap_eV": 3.77, "band_gap_with_spin_orbit_eV": 3.39, "least_direct_gap_with_spin_orbit_eV": 3.39}, "structure": {"cell": {"a": 21.715, "b": 4.965, "c": 9.985, "beta": 103.53}, "sites": [["Rb", "2a", 0, 0, 0], ["K", "4i", 0.3321, 0, 0.6644], ["Tl", "2c", 0, 0, 0.5], ["Tl", "4i", 0.3346, 0, 0.1674], ["I", "4i", 0.1667, 0, 0.5841], ["I", "4i", 0.1707, 0, 0.0873], ["I", "4i", 0.4978, 0, 0.7414]], "relaxed_in": "r²SCAN+rVV10", "starting_structure": "a calculated one from the Alexandria database"}, "ground_state": {"method": "r²SCAN+rVV10", "program": "dft", "energy_above_hull_meV_per_atom": 17, "band_gap_eV": 3.37, "band_gap_with_spin_orbit_eV": 2.98, "magnetic_order": "none"}, "run_times": {"this_property": ["HSE06 single point with band energies, 2 runs (12 atoms): 10 s (10 k-points, bands at 1 k-point) and 16 s (15 k-points, bands at 6 k-points) on 16 vCPUs (AMD EPYC).", "HSE06+SOC single point with band energies (12 atoms, 10 k-points, bands at 1 k-point): 95 s on 32 vCPUs (Intel Xeon).", "Together these used 58 vCPU-minutes."]}}